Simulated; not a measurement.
{"property": "XPS core-level shifts at a defect", "host": "silicon", "formula": "Si", "space_group": "Fd-3m", "defect": "Zn on a site of Si", "symbol": "Zn_Si(-2)", "charge": -2, "series": ["Core-level shifts of the host's atoms around a guest on a site of Si in silicon"], "method": "Every value is calculated by DFT, and not measured, in the plane-wave PAW program VASP 6.6.1. The cell has 216 sites, on a lattice from r²SCAN in our DFT code, with one mean-value k-point, a cutoff of 320 eV, a finer grid for the density than usual and the PAW files Si_GW and Zn. The start is the lowest state of this charge in an earlier search of many sites, shapes and spins, in r²SCAN and HSE06. Its relaxation is in the meta-GGA r²SCAN, as a closed shell. That state's bonds, charges and core levels are used to choose at most three atoms, within 5.5 Å of the defect. On that structure, r²SCAN, the screened hybrid HSE06 and the GGA PBEsol give each one's binding energy as the difference of two total energies (ΔSCF), without and with a whole core hole. Its electron leaves the cell, the valence electrons relax, and the atoms and the other core electrons are held. The hole has no spin, and there is no spin–orbit coupling. Such an energy holds a constant of the PAW file, so only its shift is given, from a reference in the same supercell. Our own code aligns each cell with the perfect one by its far atoms' core levels, and takes out the potential of a charged defect's images, as Kumagai and Oba's point charges (Phys. Rev. B 89, 195205) in the crystal's calculated static permittivity. The warm-ups start from neutral atoms' density, which in a charged cell draws a harmless warning from VASP's mixer (BRMIX).", "definitions": "A positive shift is to a higher binding energy. It's that between two peaks of one sample, with one Fermi level, in the limit of few defects. A defect that moves the Fermi level also moves all the peaks together, which isn't counted. A charged defect's own potential is counted, with no screening by free carriers or by a nearby defect of the other sign. The initial-state part is from the Kohn–Sham core level in the ground state, and the screening part is the rest, which is negative where the electrons screen the hole better than at the reference. The final state is the one that an SCF with a closed shell reached, and there are no satellites, widths or intensities. Few atoms lie beside a dilute defect, so a shift doesn't show that its peak could be seen. A small v is a vacancy.", "lab_check": "This method missed its lab check, whose mark was a mean miss of 25%. On 36 shifts of a host's atom with one or two known bonds changed, r²SCAN's mean miss was 0.63 eV, or 56% of the measured shifts' mean size (59% in HSE06 and 52% in PBEsol). Of the 34 that were measured at 0.3 eV or more, it gave 33 the right sign and 1 almost no shift, but it gave the smaller shift of Si–H in silicon the wrong sign. All are lines of O, C, Si, Ge or As, so no metal's line was checked, and none was measured at a lone defect in a bulk crystal. They are of the same bond at a surface, at an interface or in a film, where its strain, screening and charge differ. Our shift was too large in 13 of the 14 where our defect was charged (mostly O–H), and too small in 15 of the 22 where it was neutral. On 6 shifts between two forms of a guest, mostly in heavily doped or implanted samples, r²SCAN's mean miss was 2.55 eV (89%), with every sign right. Most of that miss is from two shifts in SiO₂ between forms of opposite charge, which it made about 2.5 times too large.", "known_error": "In our tests in r²SCAN, a cell about twice as large moved 35 shifts at 16 charged defects by a mean 0.02 eV (1.5% of their mean size) and at most 0.08, and 12 shifts at 6 neutral ones by a mean 0.04 eV (6%) and at most 0.15, at a deep defect in silicon. A cutoff of 600 eV with harder PAW files for the light elements moved 20 shifts by a mean 0.01 eV (0.7%). Like atoms' core levels in the perfect cells differ by up to 0.04 eV, and mostly by under 0.01, so a shift of under 0.1 eV means little. Searching 61 defects again, with three times the random moves, found a lower state at 7 of their 183 stable charges (4%).", "notes": ["Zn's own line isn't given, as this defect is the reference for Zn's other forms in this crystal.", "With one k-point, atoms that should be alike beside a deep defect in silicon can differ in their places and shifts, and the most shifted of them is the one given. ", "In our tests on a few gas molecules, the frozen core of this PAW file for Si made Si 2p shifts about 10% larger than all-electron ΔSCF's in PySCF with bonds to F or Cl, and about 20% with bonds to O."], "lines": [{"line": "Si 2p", "atom": "Si3", "which": "the Si whose bonds the defect changes most, or one of several such, which is on or near a site of its own, 2.3 Å from the nearest part of the defect", "neighbours_in_r²SCAN": "1 Zn at 2.34 Å and 3 Si at 2.34 Å", "against": "the line of Si in the perfect crystal", "shift_eV": {"r²SCAN": -1.29, "HSE06": -1.32, "PBEsol": -1.18}, "agreement_between_methods": "The three methods agree on the sign. They span 0.14 eV, or 11% of their mean size.", "parts_in_r²SCAN_eV": {"initial_state": -1.27, "screening": -0.02}, "alignment_and_images_included_in_r²SCAN_eV": -0.44, "reference_sites_in_r²SCAN": [{"neighbours": "4 Si at 2.36 Å"}]}], "structure_in_r²SCAN": {"shape": "One Zn lies on a 4-fold site of Si, with 4 Si at 2.34 Å.", "largest_force_eV_per_Å": 0.02, "triplet_above_the_closed_shell_at_this_structure_and_k_point_eV": 0.83, "nearest_and_most_shifted_atoms": {"columns": "atom, x, y and z (Å from the defect's middle), and initial-state shift (eV; Si 2p) from its own site in the perfect crystal, or for one of the defect's own atoms from its reference", "rows": ["Zn1 0.000 0.000 0.000 –", "Si2 -1.359 1.346 -1.347 -1.27", "Si3 1.346 -1.359 -1.347 -1.27", "Si4 1.347 1.347 1.359 -1.27", "Si5 -1.352 -1.352 1.352 -1.23", "Si6 2.713 2.713 0.039 -0.65", "Si7 2.713 -0.039 -2.714 -0.65", "Si8 -0.039 2.713 -2.714 -0.65", "Si9 -0.034 -2.720 2.720 -0.65", "Si10 -2.720 -0.034 2.720 -0.65", "Si11 -2.720 -2.720 0.034 -0.65", "Si12 0.031 2.718 2.724 -0.65", "Si13 2.718 0.030 2.724 -0.65", "Si14 -2.724 2.718 -0.031 -0.65", "Si15 2.718 -2.724 -0.031 -0.65", "Si16 0.030 -2.724 -2.718 -0.65"]}, "primitive_cell_Å": ["0.0000 2.7221 -2.7221", "-2.7221 -2.7221 0.0000", "0.0000 2.7221 2.7221"], "supercell_matrix": [[-3, -6, -3], [-3, 0, 3], [-3, 0, -3]], "nearest_image_Å": 16.3}, "run_times": ["r²SCAN relaxation in VASP, with core levels and a triplet's single point (216 atoms): 1,458 s on 16 vCPUs (AMD EPYC).", "r²SCAN relaxation of the perfect cell in VASP, with core levels (216 atoms): 389 s on 16 vCPUs (AMD EPYC).", "r²SCAN single point in VASP, and its Bader charges in critic2 (216 atoms): 1,097 s on 16 vCPUs (AMD EPYC).", "r²SCAN single points without a core hole and with each, in VASP, from a semilocal warm-up, 2 runs (216 atoms): 397 to 558 s each on 16 vCPUs (AMD EPYC).", "HSE06 single point without a core hole, in VASP, from a semilocal warm-up, 2 runs (216 atoms): 1,147 to 1,263 s each on 16 vCPUs (AMD EPYC).", "HSE06 single point with a core hole, in VASP, from a semilocal warm-up, 2 runs (216 atoms): 1,103 to 1,555 s each on 16 vCPUs (AMD EPYC).", "PBEsol single points without a core hole and with each, in VASP, from a semilocal warm-up, 2 runs (216 atoms): 528 to 772 s each on 16 vCPUs (AMD EPYC).", "PBEsol single point without a core hole, in VASP, from a semilocal warm-up (216 atoms): 176 s on 16 vCPUs (AMD EPYC)."]}